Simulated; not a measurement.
{"formula": "CuMn(PO4)2", "space_group": "P2_1/m", "property": "surface energy and band edges", "of": {"face": "(1 0 -1)", "termination": "2 O, with O at 0.32 Å beneath it as cut"}, "method": {"name": "r²SCAN on a slab, with HSE06 for the band edges that are marked so", "program": "dft", "known_error": "Magnets with a gap are untested, and on ten faces of other crystals ionisation energies were on average 0.8 eV too low in r²SCAN and 0.4 eV off in HSE06, and up to 1.7 and 1.1 too low."}, "notes": ["The slab was started in the crystal's magnetic order, and no other was tried at the face.", "The band edges are the crystal's own, and leave out the face's states in the gap.", "The moments are sizes, for each element's outermost atoms, however deep those lie. Each is within a sphere whose radius is about 0.4 of its atom's shortest bond, so a change in that bond at the face changes the value by that alone.", "The cut breaks 6.6 Cu–O (2.34 Å) and 3.3 Mn–O (1.88 Å) bonds per nm², for the two new faces together.", "The slab's atoms weren't shaken in DFT, so any distortion that orders the orbitals at the face may have been missed. In our tests with a U on six faces whose ions have a choice of orbitals, shaking lowered two surface energies, by 12 and 23%.", "The slab is bare and stoichiometric. A learned potential (PET-OMat) chose its cut and starting positions, from which r²SCAN relaxed it, with its middle held. A reconstruction may have been missed.", "The remaining notes are on the crystal's structure and ground state.", "r²SCAN binds monovalent Cu in oxides too weakly against divalent Cu and the metal, by about 0.1 eV for each Cu atom in our test against measurement. So it makes Cu₂O unstable against CuO and Cu, though the real one is stable.", "r²SCAN can choose the wrong magnetic order, or give one to a crystal that really has none."], "caution": "Some of these results are doubtful; see the notes after them.", "values": {"surface_energy_J_per_m2": 0.58, "ionisation_energy_eV": 7.47, "electron_affinity_eV": 7.02, "ionisation_energy_hse06_eV": 8.87, "electron_affinity_hse06_eV": 6.92, "gap_at_face_eV": 0.29, "empty_surface_states_below_conduction_bottom_eV": 0.16, "tensile_surface_stress_averaged_over_directions_N_per_m": 0.0, "outer_atoms_move_out_from_slab_middle_A": {"O": -0.06}, "moment_within_spheres_of_topmost_atoms_μB": {"Mn": 2.43, "Cu": 0.68}, "their_moment_within_spheres_in_the_crystal_μB": {"Mn": 2.52, "Cu": 0.73}}, "structure": {"cell": {"a": 4.705, "b": 5.709, "c": 9.573, "beta": 91.69}, "sites": [["Cu", "2e", 0.083, 0.25, 0.2255], ["Mn", "2e", 0.4474, 0.25, 0.7228], ["P", "2e", 0.6009, 0.25, 0.4134], ["P", "2e", 0.8829, 0.25, 0.9059], ["O", "2e", 0.1962, 0.25, 0.8717], ["O", "2e", 0.281, 0.25, 0.3968], ["O", "2e", 0.6824, 0.25, 0.5709], ["O", "2e", 0.8479, 0.25, 0.061], ["O", "4f", 0.2902, 0.5478, 0.1692], ["O", "4f", 0.2588, 0.5336, 0.6579]], "relaxed_in": "r²SCAN", "starting_structure": "a calculated one from the Materials Project", "slab": {"atoms": 120, "thickness_A": 21.4, "surface_cell": {"a": 5.71, "b": 10.54, "gamma": 90.0}}}, "ground_state": {"method": "r²SCAN", "program": "dft", "energy_above_hull_meV_per_atom": 48, "magnetic_order": "antiferromagnetic"}, "notes_on_the_results": {"notes": ["Those differ slightly, which adds to the error of any difference between the runs, and can by itself fail a check.", "In r²SCAN+U (U = 1.7 eV on Mn) the crystal is a metal. Here it's relaxed and cut without the U, which our slabs keep only for closed shells, or for magnets with a clear gap. The slab's d or f electrons may still have settled in other orbitals than the crystal's, which isn't checked directly.", "The remaining notes are on the crystal's structure and ground state.", "The crystal's relaxation moved far from the starting structure.", "In rougher runs, whose k-points may differ, another magnetic order lies only 2.0 meV per Cu or Mn atom above the one that is given, and has a gap in r²SCAN that is about 0.5 eV wider.", "Without a U, the gap in r²SCAN of a compound with moments on an open d shell can be several times too narrow."]}, "run_times": {"this_property": ["The learned potential PET-OMat, first guess at the structure, which DFT may not use (24 atoms): 13 s on 4 vCPUs (AMD EPYC).", "The learned potential PET-OMat, screening and relaxations of candidate slabs, 4 runs: from 2.8 min (at most 96 atoms, 1 face) to 15 min (at most 96 atoms, 13 faces) on 16 vCPUs, summing to 26 min.", "r²SCAN relaxation in a fixed cell (72 atoms, 10 k-points, spin-polarised, cell with vacuum, 13 steps): 38 min on 16 vCPUs (Intel Xeon).", "r²SCAN single point, 11 runs (spin-polarised): from 21 s (24 atoms, 108 k-points) to 4.5 min (120 atoms, 15 k-points, cell with vacuum) on 16 vCPUs (Intel Xeon), summing to 20 min.", "r²SCAN relaxation in a fixed cell, 5 runs (spin-polarised, cell with vacuum): from 2.8 min (72 atoms, 12 k-points, 7 steps) to 5.6 min (72 atoms, 15 k-points, 6 steps) on 16 vCPUs (Intel Xeon), summing to 20 min.", "r²SCAN single point (120 atoms, 18 k-points, spin-polarised, cell with vacuum): 54 min on 16 vCPUs (Intel Xeon).", "r²SCAN single point with band energies (120 atoms, 18 k-points, bands at 22 k-points, spin-polarised, cell with vacuum): 1.7 h on 16 vCPUs (Intel Xeon).", "HSE06 single point with band energies (24 atoms, 30 k-points, bands at 6 k-points, spin-polarised): 65 s on 16 vCPUs (Intel Xeon).", "r²SCAN single point with band energies (24 atoms, 30 k-points, bands at 1 k-point, spin-polarised): 36 s on 4 vCPUs (Intel Xeon).", "r²SCAN single point with band energies, 3 runs (spin-polarised): from 24 s (24 atoms, 72 k-points, bands at 1 k-point) to 4.2 min (120 atoms, 15 k-points, bands at 18 k-points, cell with vacuum) on 16 vCPUs, summing to 8.4 min.", "HSE06 single point, 3 runs (spin-polarised, cell with vacuum): from 6.9 min (48 atoms, 8 k-points) to 8.0 min (72 atoms, 8 k-points) on 16 vCPUs (Intel Xeon), summing to 22 min.", "Together these used 78 vCPU-hours.", "These runs were for 3 cuts of its faces together."]}}